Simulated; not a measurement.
{"material": "amorphous Hf₇₄Al₁₈La₈ oxide", "nominal_atomic_percent": {"Al": 6.27, "Hf": 25.78, "La": 2.79, "O": 65.16}, "how_its_cells_were_made": "The learned potential PET-MAD-S 1.6 cooled 6 melts of about 100 atoms (starting temperature 4200 to 4500 K) at 92 to 280 K/ps, with its pressure corrected to DFT's, to 45% of their starting temperature, and then to 300 K in a few ps. VASP, in r²SCAN+rVV10 without spin, then relaxed each glass's atoms and volume at 0 K. Springs kept the hot anions from pairing. So fast a quench leaves more disorder than a real glass has, and the composition may really crystallise or unmix.", "cell": "Number 2 of 6. One cell's values scatter about the glass's.", "atoms_in_the_cell": {"Al": 6, "Hf": 26, "La": 2, "O": 64}, "structure": {"method": "A learned potential's quench, last relaxed in r²SCAN+rVV10 by our DFT code.", "cubic_cell_side_angstrom": 10.817, "positions_angstrom": {"Al": [[1.86, 8.62, 1.22], [2.71, 1.76, 9.52], [8.68, 7.94, 5.31], [2.19, 0.57, 2.74], [8.02, 6.9, 8.5], [2.91, 6.36, 6.0]], "Hf": [[8.79, 3.17, 7.81], [4.15, 10.06, 0.13], [2.09, 3.76, 7.49], [0.61, 9.93, 8.72], [0.54, 6.51, 3.83], [10.62, 3.55, 5.27], [5.65, 7.12, 10.81], [5.92, 8.94, 4.61], [9.55, 3.96, 2.29], [2.47, 9.47, 5.87], [3.25, 3.69, 4.35], [7.47, 4.09, 10.31], [8.72, 0.33, 6.14], [10.58, 9.98, 3.28], [3.75, 6.56, 2.54], [7.14, 3.05, 4.49], [10.33, 1.52, 0.25], [4.75, 2.52, 1.66], [10.59, 6.16, 7.51], [7.21, 0.48, 1.91], [7.57, 6.3, 2.52], [9.04, 8.91, 0.62], [4.98, 8.45, 7.82], [2.37, 7.2, 9.3], [7.99, 10.22, 8.97], [2.02, 4.08, 0.6]], "La": [[5.49, 1.31, 7.45], [5.82, 5.19, 7.0]], "O": [[7.01, 1.32, 5.56], [6.22, 10.06, 3.14], [3.52, 4.63, 6.36], [3.12, 2.29, 0.41], [3.84, 7.88, 0.89], [9.77, 2.07, 6.45], [0.55, 0.76, 2.01], [2.01, 5.97, 0.07], [6.62, 7.3, 7.52], [1.72, 2.98, 5.52], [5.28, 0.65, 1.0], [8.79, 10.02, 2.29], [10.72, 5.6, 5.54], [9.61, 10.07, 7.68], [3.24, 1.91, 3.22], [7.75, 9.41, 5.55], [9.08, 7.28, 6.88], [7.55, 10.44, 0.09], [1.99, 3.59, 9.49], [4.36, 6.75, 9.12], [0.07, 8.76, 1.44], [2.94, 8.65, 7.86], [6.31, 10.04, 7.9], [7.89, 4.1, 6.12], [8.76, 1.97, 1.47], [7.35, 7.26, 4.3], [9.23, 2.9, 3.99], [9.63, 6.12, 2.81], [1.34, 10.54, 7.0], [9.0, 5.36, 8.55], [1.92, 5.91, 7.65], [0.54, 4.36, 3.38], [5.2, 3.62, 4.82], [1.08, 1.01, 9.62], [4.59, 7.78, 3.72], [0.02, 4.01, 7.43], [3.84, 0.35, 9.4], [6.33, 2.05, 2.86], [4.46, 7.1, 6.31], [0.42, 7.77, 8.65], [3.36, 2.28, 7.87], [3.48, 4.32, 2.21], [8.47, 8.26, 9.51], [6.84, 5.93, 9.68], [10.16, 8.21, 4.33], [7.93, 1.21, 8.04], [5.59, 6.05, 1.73], [9.13, 2.81, 9.8], [9.82, 0.32, 4.56], [2.73, 5.69, 4.27], [2.01, 9.0, 10.28], [2.78, 10.13, 1.66], [5.87, 3.46, 0.38], [8.48, 5.03, 0.89], [1.86, 7.38, 2.52], [1.73, 7.64, 5.52], [1.74, 10.28, 4.09], [0.22, 3.36, 0.91], [7.42, 7.74, 1.07], [4.52, 9.81, 5.95], [7.5, 4.45, 3.12], [5.47, 8.92, 9.94], [6.73, 3.46, 8.41], [9.92, 10.43, 10.23]]}}, "density": {"method": "The volume that VASP's r²SCAN+rVV10 gave after the learned potential's quench.", "known_error": "It was 4% from the measured density (root mean square) in 45 oxide glasses and dense films.", "g_per_cm3": 8.01}, "thermal_conductivity": {"method": "Calculated by the harmonic theory of Allen and Feldman, in r²SCAN+rVV10 without spin, by our plane-wave PAW DFT code. That relaxed the cell's atoms again at its volume, to 0.003 eV/Å, and found its force constants by perturbation theory, at 500 eV and Γ. They were interpolated to 4×4×4 wavevectors, with the long-ranged forces of the Born charges. A mode's diffusivity sums its couplings to the others by the heat flux, and we gave that sum's delta function a Gaussian's standard deviation of 1.2 meV, which is four spacings of the lower half of the modes. The modes have Bose–Einstein statistics, and the structure is frozen at every temperature. Anharmonicity, the long free paths of sound waves, any electrons' heat and a film's interfaces are left out.", "known_error": "It usually reads low, and it failed its check on films. For about 55 bulk oxide glasses at room temperature, it gave a median 0.8 of the measured value, and 0.65 to 1.1 for eight in ten. About a quarter of those were measured as diffusivities, which we multiplied by our own heat capacities. For 19 oxide and nitride films the median was 0.8 too, but that range was 0.5 to 1.6, and it predicted the changes between one laboratory's films no better than assuming none. In–Zn and In–Ga–Zn oxides read 0.45 to 0.75, and no oxide of Hf or Zr could be checked. Other temperatures are nearly unchecked, and the cold values can be much lower still, as Si₃N₄'s was at 100 K.", "at_300_k_w_per_m_k": 0.778, "along_x_y_and_z_at_300_k_w_per_m_k": [0.781, 0.76, 0.795], "by_temperature_w_per_m_k": {"100 K": 0.382, "150 K": 0.525, "200 K": 0.636, "250 K": 0.718, "300 K": 0.778, "400 K": 0.856, "500 K": 0.899, "600 K": 0.926}}, "dielectric_response": {"method": "Perturbation theory in r²SCAN+rVV10 by our DFT code, on a shifted 2×2×2 mesh, with the ions' part from the harmonic modes at Γ. One soft mode can dominate that part in a cell.", "known_error": "These weren't themselves checked against measurements. In 356 oxide cells both constants were a median 2% above those of a method in VASP, whose static constant erred by about 25% against measured oxides. That one was 1.6 to 1.8 times too high for five of nine films with much La or Zr, and only 0.4 to 0.6 of the four highest measured constants, those of Nb₂O₅, SrTa₂O₆, LaLuO₃ and a bismuth borate.", "electronic_dielectric_constant": 3.99, "static_dielectric_constant": 16.6, "mean_born_charges_e": {"Al": 2.98, "Hf": 4.91, "La": 4.17, "O": -2.4}}, "notes_on_the_results": {"remarks": ["1 of the 6 melts showed Bragg peaks at first, and ended amorphous only when cooled again, faster."]}, "run_times": ["r²SCAN+rVV10 relaxation, perturbation theory with a field and Allen–Feldman sums in our DFT code (98 atoms): 737 s on 16 vCPUs (AMD EPYC)."]}